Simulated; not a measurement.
{"formula": "Ag2SbO4", "space_group": "P4_122", "property": "Bader charges", "method": {"name": "r²SCAN, with Bader's analysis of the density", "program": "our DFT code", "known_error": "In our tests on over 100 crystals, our DFT code's and VASP's mean charges of an element differed by 0.01 e in the median, and by about 0.3 e at most, in perchlorates, where our DFT code's match a calculation with all the electrons."}, "notes": ["Sites are numbered by element in the order of the structure's list, and are given only where an element's atoms differ by 0.05 e or more.", "A Bader charge is not an oxidation state: in a salt it's usually smaller, and in an alloy it also counts how the atoms share the space.", "Our own script averages the atoms' charges, and gives any maximum of the density on a bond between two like atoms of a non-metal or metalloid to those atoms.", "The values leave out spin–orbit coupling.", "The remaining notes are on the crystal's structure and ground state.", "r²SCAN can choose the wrong magnetic order, or give one to a crystal that really has none."], "caution": "The crystal's structure or ground state is in some doubt; see the notes after the results.", "values": {"mean_charges_e": {"Ag": 0.85, "Sb": 2.98, "O": -1.17}, "charges_of_unlike_sites_e": {"Ag1": 0.97, "Ag2": 0.73, "O1": -1.12, "O2": -1.23}, "mean_basin_volumes_Å3": {"Ag": 18.6, "Sb": 9.2, "O": 13.0}}, "structure": {"cell": {"a": 6.739, "c": 8.661}, "sites": [["Ag", "4a", 0, 0.2683, 0], ["Ag", "4c", 0.2158, 0.2158, 0.375], ["Sb", "4b", 0.5, 0.2676, 0], ["O", "8d", 0.066, 0.2869, 0.7539], ["O", "8d", 0.2907, 0.487, 0.9798]], "relaxed_in": "r²SCAN", "starting_structure": "a calculated one from the Alexandria database"}, "ground_state": {"method": "r²SCAN", "program": "our DFT code", "energy_above_hull_meV_per_atom": 78, "magnetic_order": "antiferromagnetic"}, "notes_on_the_results": {"notes": ["The remaining notes are on the crystal's structure and ground state.", "The ground state's band edges weren't searched for again with spin–orbit coupling, so its gap with that may be too wide.", "Without a U, the gap in r²SCAN of a compound with moments on an open d shell can be several times too narrow."]}, "run_times": {"this_property": ["Our DFT code, r²SCAN single point with Bader charges (56 atoms, 108 k-points, spin-polarised): 2.7 min on 16 vCPUs (AMD EPYC)."]}}